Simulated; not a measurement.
{"film": "amorphous InGaZnO₄ of low density (5.24 g/cm³)", "defect": "one H in an oxygen vacancy", "method": "Plane-wave PAW DFT in VASP 6.6.1, with the potentials In_d, Ga_d_GW, Zn, O and H, at 450 eV, in a periodic amorphous cell of about 72 metal atoms, made self-consistent at the one k-point (¼, ¼, ¼). Each run begins with a rough one in PBEsol, which in a charged cell gives a BRMIX warning, as it starts from neutral atoms. Every run is a single point at a structure that r²SCAN relaxed in our DFT code, in a cell that a learned potential had quenched. A defect's structure is a minimum from a search about one site. It needn't be the lowest there, nor its charge the stable one. The cell has one defect for about 100 O, and a uniform background cancels any charge. Its O are matched to the perfect film's by the least movement, which also names any vacant site, and a distance from the defect is from the nearest of that site and its H. r²SCAN and LAK are meta-GGAs, and HSE06 is a screened hybrid. A shift is a core electron's binding energy, as XPS sees it, less its element's mean in the perfect cell. An initial-state shift has no hole, and is that of the depth of r²SCAN's 1s level, for the metals too. A shift with the hole comes from the cost in total energy of taking an electron from one atom's O 1s, In 3d, Ga 2p or Zn 2p shell and out of the cell, while the valence electrons relax, without spin, and the atoms and the other core electrons are held. That cost less the 1s level's depth is set against its mean over eight O, or two atoms of that metal, drawn at random from the perfect cell, and the difference is added to the initial-state shift. A defect's cell is aligned with the perfect one on the levels of the half of the atoms that lie furthest from the defect. The atoms described are any hydroxyl's O, the nearest metal to any H on metal and, where electrons are trapped, the nearby metal or pair of metals whose spheres gain most s electrons in r²SCAN. Beside an H, those must also match the metals that hold the electrons in our DFT code. If that leaves no O or no metal, the most changed one is added, which is that within 4 Å whose 1s level the defect moves most, up or down. In, Ga and Zn count as bonded to O within 2.65, 2.35 and 2.5 Å, and to H within 2.45, 2.2 and 2.25, and H to O within 1.3.", "film's_making": "The film is modelled by 8 cubic, periodic and stoichiometric cells of 168 atoms, with no surface and no hydrogen of their own. A learned potential cooled each from a melt, at 10 K/ps from 1,900 to 700 K, in a swollen box that it then released, which left it less dense, with wider voids. r²SCAN relaxed the cells to zero pressure, though a cube keeps a shear stress of about 1 GPa, and aged them: it put a vacancy (neutral, and +2) or a proton at each O, or a hydride beside each metal atom, relaxed, undid that and relaxed again, and kept any form that was over 0.04 eV lower with no O–O or metal–metal bond. A wider search can still find lower ones. A sputtered or ALD film isn't made so, and its structure may differ.", "known_errors": "An initial-state shift can have the wrong sign beside a defect: in our first 450 or so defects, r²SCAN's hole added 0.4 to 1.0 eV at a hydroxyl, and took 0.3 to 1.0 eV from a metal with trapped electrons, 0.2 ± 0.1 from a hydride's metal and 0.1 ± 0.2 from an O beside a vacancy. Beside a charged defect that was alone, with no free carriers, the shifts would be roughly 0.2 eV higher for each positive charge and lower for each negative one, which can be 100% of them, and that isn't added. The few drawn atoms leave the zero of the shifts with a hole unsure by about 0.04 eV, or 8% of a shift of 0.5 eV. In five defects' cells, a cutoff of 600 eV or four k-points moved r²SCAN's shifts by at most 0.01 eV, or 2% of their mean size. Between gases, such shifts were within about 5% of those of PySCF with all electrons, though each metal had only two or three gases. No larger cell was tried, and no second code has repeated a film.", "lab_check": "Against hydroxyls' measured O 1s shifts in eight crystalline hydroxides and oxyhydroxides, r²SCAN's were 14% (0.16 eV) off on average, mostly too small, which passes our bar of 25%. LAK's and HSE06's were 12% off. In amorphous InGaZnO₄, ZnGa₂O₄ and ZnAl₂O₄, seven separations of O 1s from a metal's line, less the same in that metal's own oxide, were 92% (0.23 eV) off in r²SCAN, which misses that bar, though the sources themselves scatter by 0.1 to 0.3 eV. The shifts of metal–metal bonds in GaSe and InSe had the right sign and were 33% too small, but are too few for a test. No shift at a vacancy or a hydride was checked.", "series": "XPS shifts: single H atoms in oxygen vacancies in amorphous InGaZnO₄ of low density (5.24 g/cm³)", "cell": {"name": "cell 6, site 159", "atoms_with_no_defect": "In24 Ga24 Zn24 O96", "side_Å": 13.49, "film's_density_g/cm³": 5.24}, "charge": "+1", "hydrogen_is": "H on metal", "metals_about_the_vacant_site_in_the_perfect_film": "In2Ga", "atoms_within_4_Å_of_the_defect_or_described_below,_by_their_numbers_in_this_cell,_xyz_in_Å": "the vacant site: 0.29 -0.02 -0.20; H 167: 0.00 0.00 0.00; Ga 46: -0.99 -1.22 0.25; In 19: 2.36 0.18 0.82; In 9: 1.50 -0.55 -2.24; O 115: 2.45 1.14 -1.11; O 79: 2.46 -1.60 -0.34; O 154: -2.08 -1.42 -1.22; O 119: 0.04 0.75 -2.93; O 129: -0.13 -2.86 0.47; O 76: -1.72 -1.40 1.91; O 152: 1.41 -0.39 2.54; O 124: 0.59 -2.43 -2.25; O 149: 1.87 2.27 1.42; Ga 44: 1.29 -3.08 -0.68; In 5: 1.58 3.11 -0.61; O 159: -0.41 3.53 -1.11; Zn 60: -1.31 -2.40 -2.69; In 17: 1.13 1.53 3.30", "atoms": [{"line": "O 1s of atom 79", "is": "the most changed O within 4 Å", "neighbours_(and_how_many_O_each_metal_has)": "Ga at 1.91 Å (4 O), In at 2.14 Å (5 O), In at 2.25 Å (6 O), In at 2.38 Å (5 O)", "from_the_defect_Å": 2.7, "in_the_perfect_film": "Ga at 1.88 Å (4 O), In at 2.12 Å (6 O), In at 2.14 Å (6 O)", "moved_from_there_Å": 0.37, "initial-state_shift_in_r²SCAN_eV": 0.36, "of_which_the_change_from_the_perfect_film_eV": 0.58, "shift_with_the_hole_eV": {"r²SCAN": 0.17, "LAK": 0.19, "HSE06": 0.17}}, {"line": "Ga 2p of atom 46", "is": "the nearest metal to an H on metal", "neighbours": "O at 1.82, 1.84 and 1.86 Å; H at 1.60 Å; nearest metal Ga at 3.09 Å", "from_the_defect_Å": 1.6, "in_the_perfect_film": "O at 1.82, 1.83, 1.85 and 1.87 Å; nearest metal Ga at 3.04 Å", "moved_from_there_Å": 0.02, "initial-state_shift_in_r²SCAN_eV": 0.12, "of_which_the_change_from_the_perfect_film_eV": 0.31, "shift_with_the_hole_eV": {"r²SCAN": 0.03, "LAK": 0.04, "HSE06": 0.02}}], "other_atoms_within_4_Å": {"columns": "the atom (and its neighbours), its distance from the defect in Å, its initial-state shift in r²SCAN, and the change in that from the perfect film, in eV", "rows": ["In 19 (5 O, was 6 O) 2.32 0.15 0.38", "In 9 (5 O) 2.44 0.50 0.59", "O 115 (In3Ga) 2.62 0.70 0.58", "O 154 (Ga2Zn) 2.80 0.10 0.17", "O 119 (In2Ga) 2.85 0.16 0.57", "O 129 (InGa2) 2.90 -0.02 -0.12", "O 76 (InGa2) 2.93 -0.02 -0.42", "O 152 (In3, was In4) 2.93 -0.23 -0.23", "O 124 (InGaZn) 3.18 0.30 0.43", "O 149 (In3Zn) 3.22 0.51 0.05", "Ga 44 (4 O) 3.26 0.07 0.16", "In 5 (5 O) 3.40 0.44 0.16", "O 159 (InGaZn, was In2GaZn) 3.72 0.48 -0.04", "Zn 60 (4 O) 3.80 0.27 0.27", "In 17 (5 O) 3.80 0.13 -0.21"]}, "initial-state_shifts_in_r²SCAN_of_the_cell's_95_O": {"mean_change_from_the_perfect_film_of_the_10_within_4_Å_eV": 0.16, "greatest_eV": {"here": 0.91, "at_the_same_sites_in_the_perfect_film": 1.04}, "number_over_+0.8_eV": {"here": 1, "at_the_same_sites_in_the_perfect_film": 4}}, "rough_addition_to_the_shifts_beside_the_defect_if_it_were_alone,_with_no_background_or_free_carriers,_as_a_point_charge_in_the_film's_calculated_static_permittivity_eV": 0.25, "mean_seconds_for_one_hole_on_16_vCPUs,_with_the_last_two_starting_from_r²SCAN's_orbitals": {"the start in PBEsol": 254, "r²SCAN": 412, "LAK": 534, "HSE06": 2506}, "run_times": ["r²SCAN ground state, with core levels and field gradients, in VASP, 2 runs (168 atoms): 656 to 827 s each on 16 vCPUs (AMD EPYC).", "single points with a core hole in r²SCAN, then LAK, then HSE06, in VASP, 2 runs (168 atoms): 3,457 to 3,956 s each on 16 vCPUs (AMD EPYC, Intel Xeon).", "LAK ground state, with core levels and field gradients, in VASP (168 atoms): 1,290 s on 16 vCPUs (AMD EPYC).", "HSE06 ground state, with core levels and field gradients, in VASP (168 atoms): 3,052 s on 16 vCPUs (Intel Xeon)."]}